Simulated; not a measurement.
{"formula": "Sr3ZnPtO6", "space_group": "R-3c", "property": "point defect", "of": {"defect": "Li on Zn's site"}, "method": {"name": "r²SCAN supercell at one k-point, searched from several starting structures in PBEsol, corrected for its size, and set against HSE06's band edges", "program": "VASP 6.6.1, with our DFT code for the band edges and the permittivity, and pydefect 0.10.1 for the correction", "known_error": "Twenty-four acceptors' levels were 0.26 eV from measured ones on average, and mostly too deep, and localised holes were up to 0.8 eV too deep; formation energies were 0.5 eV off for Schottky and Frenkel pairs, nearly all in halides, and a like calculation of neutral oxygen vacancies was 0.8 eV off."}, "notes": ["Charges from +1 to −1 were calculated, in a supercell of 66 atoms whose images lie 9.6 Å apart. There, at one mean-value k-point, away from Γ, VASP relaxed nine defect structures with PBEsol, and then, with r²SCAN, the best at each charge that the defect held. A relaxation stops, often at its first step in the second functional, once it is predicted to gain under 4 meV more in the first or 8 meV in the second, and that gain is counted. One that runs out of steps may have up to 50 meV left. The size correction (after Kumagai and Oba) uses a static permittivity of 12.9 to 13.5 by axis.", "Only the nearest neighbours are listed, so longer bonds may be left out. In such a compound of Pt, HSE06's gap may be too wide as well as too narrow, and the levels' depths err with it. The edges' error also passes into the formation energies of charged states, and of those with a shallow or localised carrier.", "The remaining notes are on the crystal's structure and ground state.", "In our tests on compounds of Rh, Ir, Pd, Pt or Au with oxygen or a halogen, the gap in r²SCAN was typically 30 to 50% narrower than HSE06's, which may itself be too wide."], "caution": "Some of these results are doubtful; see the notes after them.", "values": {"host_band_gap_eV": 4.39, "stable_charges": [0, -1], "further_charges_may_be_stable": true, "transition_levels": [{"charges": "0/-1", "above_valence_band_eV": 0.86, "below_conduction_band_eV": 3.54, "kind": "hole localised at the defect"}], "formation_energy_with_fermi_level_at_valence_band_top_eV": {"0": 0.19, "-1": 1.05}, "formation_energy_with_fermi_level_in_mid_gap_eV": -1.15, "growth_for_these_energies": {"favours_the_defect": "most", "chemical_potentials_from_elements_at_0_K_eV": {"Li": -2.44, "Zn": -2.33}, "in_equilibrium_with": ["O₂ gas at 1000 K and 1 bar", "solid Sr₄PtO₆ from the Materials Project", "solid Li₂PtO₃ from the Materials Project", "solid Li₈PtO₆ from the Materials Project"]}, "unpaired_electrons": {"0": 1, "-1": 0}, "capture_of_a_carrier": {"charge_before": 0, "captures": "electron", "zero_phonon_line_eV": 3.54, "relaxation_energy_eV": 0.68, "mean_phonon_energy_meV": 66, "huang_rhys_factor": 10.4, "classical_barrier_to_nonradiative_capture_eV": 3.0, "emission_peak_if_radiative_eV": 2.86, "emission_width_at_300_K_eV": 0.54}}, "structure": {"cell": {"a": 9.602, "c": 11.245}, "sites": [["Sr", "18e", 0.3644, 0, 0.25], ["Zn", "6a", 0, 0, 0.25], ["Pt", "6b", 0, 0, 0], ["O", "36f", 0.0202, 0.1727, 0.3861]], "relaxed_in": "r²SCAN", "starting_structure": "a measured one from the Crystallography Open Database"}, "ground_state": {"method": "r²SCAN", "program": "our DFT code", "energy_above_hull_meV_per_atom": 0, "magnetic_order": "none"}, "notes_on_the_results": {"notes": ["Aligned by the mean electrostatic potential, HSE06's valence-band top lies 0.88 eV below r²SCAN's, and its conduction-band bottom 0.47 eV above r²SCAN's, whose gap is 3.04 eV with the supercell's settings. These values leave out spin–orbit coupling, which narrows the ground state's gap by 0.07 eV. Unless it is said below, a deep level stays put while those edges move, so its depth changes by that edge's shift.", "At the level (0/−1) the hole is localised on a single Pt (one with 6 O neighbours). Its energy is taken from the orbital that it empties, in the distorted cell with that orbital filled, since r²SCAN would spread it out, and moves with the valence-band top from r²SCAN to HSE06. It isn't known whether the defect can turn positive, since no starting structure put a second hole into the first one's distortion.", "At a charge of −1, it has 6 O at 2.22 to 2.33 Å, where Zn had 6 O at 2.19 Å. At a charge of 0 the defect has the localised hole. 51% of its orbital is on one Pt, with 33% in all on three O nearby. The Pt's 6 bonds to O, of 2.04 Å, shorten by between 0.00 and 0.08 Å. Farther out, one Li at 2.77 Å moves most, by 0.19 Å.", "At a charge of 0 the defect can capture an electron from the conduction-band bottom, which frees 3.54 eV. The atoms then move, by 1.8 amu^½ Å in mass-weighted distance, and give 0.68 eV to phonons, so the emission peaks at 2.86 eV. Of that relaxation, 0.30 eV is the correction for the cell's size, mostly for the ions' polarisation beyond it. The motion and its forces are only those within the cell. By the forces that set off that motion, the phonons' mean energy is 66 meV, and so the Huang–Rhys factor is 10. That makes the band 0.50 eV wide at half its height in the cold, and 0.54 eV at 300 K. The two states' parabolas cross 3.0 eV up, which is the classical barrier to capture without light. Any error in HSE06's gap passes into these energies. Stiff modes rule the phonons' mean energy, so the Huang–Rhys factor is a lower bound. The electron is taken from its band's edge, though by this method it first traps itself in this crystal, by 1.25 eV, which would lower the zero-phonon line by as much. In our tests in GaN, this method's emission peaks were 0.15 to 0.9 eV too low.", "By this method a hole also traps itself in the perfect crystal, by 0.35 eV, so no more than the rest of its depth binds it to the defect.", "With the Fermi level at the valence-band top, the formation energy is 1.58 eV at a charge of +1. By these runs that charge is never stable, and in a larger cell the defect may not keep it.", "O₂ is taken as no richer than at 1000 K and 1 bar, and all else is at 0 K. With the Fermi level less than 3.34 eV below the conduction-band bottom its energy is below zero, so it would form until it had pushed the Fermi level back."]}, "run_times": {"this_property": ["Our DFT code, r²SCAN single point (22 atoms, 32 k-points): 11 s on 4 vCPUs (Intel Xeon).", "Our DFT code, HSE06 single point with band energies (22 atoms, 3×3×3 k-mesh, bands at 2 k-points): 35 s on 16 vCPUs (AMD EPYC).", "Our DFT code, r²SCAN single point with band energies (22 atoms, 80 k-points, bands at 4 k-points): 19 s on 4 vCPUs (Intel Xeon).", "Our DFT code, r²SCAN DFPT Γ-point phonons, permittivity and Born charges with their ground state (22 atoms, 32 k-points, further k-points of its own for the field's response): 57 s on 16 vCPUs (Intel Xeon).", "pydefect, finite-size charge corrections, 12 runs: 2 to 3 s each on 4 vCPUs (AMD EPYC), summing to 26 s.", "Its runs, timed or not, include those on the perfect crystal, and any on an element, but not those behind its hull of competing phases."]}}